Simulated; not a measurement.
{"formula": "La2AgGa3", "space_group": "P3m1", "property": "electric field gradients and quadrupole couplings", "method": {"name": "r²SCAN", "program": "dft", "known_error": "In our tests on 74 crystals, 83 quadrupole couplings of various elements lay typically 10% from the measured ones, and within 25% four times in five, though small ones can be far off."}, "notes": ["The gradients are for atoms at rest. Vzz is the tensor's principal value of largest size. A coupling is the size of eQVzz/h, for the isotope's tabulated quadrupole moment Q (Stone, IAEA, INDC(NDS)-0833, 2021). A site's number counts its element's sites in the structure's order."], "caution": "Some of these results are doubtful; see the notes after them.", "structure": {"cell": {"a": 4.59, "c": 7.908}, "sites": [["La", "1a", 0, 0, 0], ["La", "1a", 0, 0, 0.4789], ["Ag", "1b", "1/3", "2/3", 0.222], ["Ga", "1b", "1/3", "2/3", 0.78], ["Ga", "1c", "2/3", "1/3", 0.2659], ["Ga", "1c", "2/3", "1/3", 0.6939]], "relaxed_in": "r²SCAN", "starting_structure": "a guess, made by putting other elements into another crystal's structure, and relaxing or resizing it with learned potentials"}, "values": {"sites": {"La1": {"Vzz_1e21_V_per_m2": -0.53, "asymmetry": 0.0, "isotope": "139La", "quadrupole_coupling_size_MHz": 2.62, "highest_NQR_line_MHz": 0.561}, "La2": {"Vzz_1e21_V_per_m2": -0.22, "asymmetry": 0.0, "isotope": "139La", "quadrupole_coupling_size_MHz": 1.09, "highest_NQR_line_MHz": 0.233}, "Ag": {"Vzz_1e21_V_per_m2": 16.2, "asymmetry": 0.0}, "Ga1": {"Vzz_1e21_V_per_m2": -1.8, "asymmetry": 0.0, "Vzz_axis": "along c", "isotope": "69Ga", "quadrupole_coupling_size_MHz": 7.45, "highest_NQR_line_MHz": 3.72}, "Ga2": {"Vzz_1e21_V_per_m2": 12.4, "asymmetry": 0.0, "Vzz_axis": "along c", "isotope": "69Ga", "quadrupole_coupling_size_MHz": 51.3, "highest_NQR_line_MHz": 25.6}, "Ga3": {"Vzz_1e21_V_per_m2": 2.35, "asymmetry": 0.0, "Vzz_axis": "along c", "isotope": "69Ga", "quadrupole_coupling_size_MHz": 9.71, "highest_NQR_line_MHz": 4.86}}}, "ground_state": {"method": "r²SCAN", "program": "dft", "energy_above_hull_meV_per_atom": 56, "magnetic_order": "none"}, "notes_on_the_results": {"notes": ["By Löwdin's projections, Ga1's p orbital along the axis of Vzz holds 0.85 electrons, and the two across it 0.73 each on average; Ga2's p orbital along the axis of Vzz holds 0.63 electrons, and the two across it 0.95 each on average; Ga3's p orbital along the axis of Vzz holds 0.70 electrons, and the two across it 0.73 each on average. These counts move charge from anions to cations, so they compare only between sites with like neighbours, and to about 0.03 electron. In our tests such counts followed large changes of a gradient, but not always those of about 10%.", "At La1, La2 and Ag, a coarser mesh of k-points may change the gradient by up to a quarter, or by 0.04 × 10²¹ V/m² where it is small."]}, "run_times": {"this_property": ["r²SCAN single point with electric field gradients (6 atoms, 3,564 k-points): 47 s on 16 vCPUs (Intel Xeon).", "r²SCAN single point with electric field gradients (6 atoms, 1,536 k-points): 70 s on 4 vCPUs (Intel Xeon).", "r²SCAN single point (6 atoms, 847 k-points): 32 s on 4 vCPUs (Intel Xeon).", "Together these used 19 vCPU-minutes."]}}